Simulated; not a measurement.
{"formula": "Tl2PbPuBr8", "space_group": "P2/m", "property": "band gap", "method": {"name": "HSE06, without phonons or spin–orbit coupling", "program": "dft", "known_error": "We have no test on such magnets, and in our tests on four magnetic dioxides of actinides HSE06 missed the measured gap by 0.3 eV on average."}, "notes": ["Whether the gap is direct is judged in the zone of the magnetic cell, which is twice as large as the crystal's primitive cell and folds its bands.", "Spin–orbit coupling, which is left out, may narrow or close this gap.", "In our tests on 186 insulators with lead, it took 0.3 eV off the gap in the median, and up to 1.4.", "HSE06 with spin–orbit coupling isn't set up here for magnets.", "The remaining notes are on the crystal's structure and ground state.", "A partly filled 5f shell has several states in r²SCAN, and a calculation can end in one that is up to 0.1 eV per atom above the lowest, with another gap and another ranking of the magnetic orders.", "r²SCAN puts the filled 5f levels of plutonium too high and the empty ones too low, so the real gap may be much wider than r²SCAN's, as it was by 1.5 to 2 eV in our tests of three dioxides.", "The ground state's two gaps alone don't show whether spin–orbit coupling has inverted the bands.", "r²SCAN+rVV10 can choose the wrong magnetic order, or give one to a crystal that really has none."], "caution": "The crystal's structure or ground state is in some doubt; see the notes after the results.", "values": {"band_gap_eV": 0.85, "gap_type": "indirect, but nearly direct", "least_direct_gap_eV": 0.87, "band_gap_with_spin_orbit_eV": null}, "structure": {"cell": {"a": 6.537, "b": 8.699, "c": 7.858, "beta": 89.62}, "sites": [["Tl", "2i", 0, 0.2519, 0], ["Pb", "1g", 0.5, 0, 0.5], ["Pu", "1h", 0.5, 0.5, 0.5], ["Br", "2m", 0.2551, 0, 0.1835], ["Br", "2n", 0.308, 0.5, 0.1944], ["Br", "4o", 0.2434, 0.2713, 0.6288]], "relaxed_in": "r²SCAN+rVV10", "starting_structure": "a calculated one from the Alexandria database"}, "ground_state": {"method": "r²SCAN+rVV10", "program": "dft", "energy_above_hull_meV_per_atom": 80, "band_gap_eV": 0.19, "band_gap_with_spin_orbit_eV": 0.34, "magnetic_order": "antiferromagnetic"}, "notes_on_the_results": {"notes": ["The remaining notes are on the crystal's structure and ground state.", "The ground state's moments on plutonium are the spins alone, without the orbital moments that spin–orbit coupling brings. The real moments on plutonium, and their order, may be quite different, or they may vanish."]}, "run_times": {"this_property": ["HSE06 single point with band energies, 3 runs (24 atoms, 8 k-points, spin-polarised): from 15 min to 33 min (both of those: bands at 2 k-points) on 32 vCPUs (Intel Xeon), summing to 70 min.", "PBEsol+U single point, 2 runs (24 atoms, 4 k-points, spin-polarised): 91 s to 1.7 min each on 4 vCPUs (Intel Xeon).", "PBEsol+U search for the lowest filling of the orbitals (24 atoms, 4 k-points, spin-polarised, light settings): 9.8 min on 4 vCPUs (Intel Xeon).", "Together these used 38 vCPU-hours."]}}